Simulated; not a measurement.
{"formula": "CsZnRuF6", "space_group": "Imma", "property": "orbital make-up of the electronic states", "method": {"name": "r²SCAN, with Löwdin's projections of the states", "program": "our DFT code", "known_error": "In our tests on 61 crystals, our DFT code and VASP agreed within 0.05 eV on a centre and 1 point on a share nine times in ten, but another choice of orbitals often changes a share by 10 to 60% of itself, and typically moves a centre by 0.1 eV, or by 0.3 for an early metal's d and 0.7 for a metal's p."}, "notes": ["Our DFT code projects the states on free atoms' orbitals, made orthogonal by Löwdin's method, and our own script averages over energy, so counts and shares are approximate.", "A shell's centre is the mean energy of the middle 80% of its filled states, over all its element's atoms, and its marks are the means around their 10% and 90% points. Its count includes its share of the bonds, so a formally empty shell has one too.", "What a shell has below the lowest energy that is counted, as in the 2s bands of N, O and F, is left out, so its count can be short.", "In our tests against measurement (in arXiv:1505.05245 and arXiv:2007.11150), r²SCAN put the d states of Zn and Cd 1.6 to 3.2 eV too high.", "Energies are from the valence-band top, and states are counted down to −12 eV, or −17 for Cs 5p and Zn 3d. A shell may have gaps between its marks, so its centre is a mean and needn't be a level. Weight in a distant band can pull a mark far out, and the centre too.", "The shares of the highest filled and the lowest empty state are means over any states that are degenerate with them. Those within 0.3 eV can differ, since a flatter band nearby can outweigh that state.", "The rest of the states lies in shells that aren't named, such as most elements' outer s, or in no orbital, as between the atoms. Most metals' empty p shells aren't projected on, so their neighbours' counts and shares take in part of that weight.", "The empty d shell of Cs isn't projected on, so the other atoms' shares take in part of that weight.", "These states are calculated without spin–orbit coupling, which would split Cs 5p.", "The remaining notes are on the crystal's structure and ground state.", "r²SCAN can choose the wrong magnetic order, or give one to a crystal that really has none."], "caution": "The crystal's structure or ground state is in some doubt; see the notes after the results.", "values": {"filled_shells": {"Cs 5p": {"electrons_per_atom": 6.0, "centre_eV": -8.16, "lower_mark_eV": -8.3, "upper_mark_eV": -7.2}, "Zn 3d": {"electrons_per_atom": 9.9, "centre_eV": -5.36, "lower_mark_eV": -7.2, "upper_mark_eV": -3.4}, "Ru 4d": {"electrons_per_atom": 6.0, "centre_eV": -2.37, "lower_mark_eV": -7.4, "upper_mark_eV": -0.1}, "F 2p": {"electrons_per_atom": 5.7, "centre_eV": -5.5, "lower_mark_eV": -7.5, "upper_mark_eV": -3.6}}, "shares_within_0.3_eV_of_the_valence_band_top_percent": {"Ru 4d": 80, "F 2p": 18, "the rest": 2}, "shares_within_0.3_eV_of_the_conduction_band_bottom_percent": {"Ru 4d": 83, "F 2p": 15, "the rest": 2}, "shares_of_the_highest_filled_state_percent": {"Ru 4d": 78, "F 2p": 21, "the rest": 2}, "shares_of_the_lowest_empty_state_percent": {"Ru 4d": 84, "F 2p": 14, "the rest": 2}}, "structure": {"cell": {"a": 7.323, "b": 7.46, "c": 10.57}, "sites": [["Cs", "4e", 0, 0.25, 0.6161], ["Zn", "4c", 0.25, 0.25, 0.25], ["Ru", "4a", 0, 0, 0], ["F", "4e", 0, 0.25, 0.3166], ["F", "4e", 0, 0.25, 0.9215], ["F", "16j", 0.1957, 0.0493, 0.1238]], "relaxed_in": "r²SCAN", "starting_structure": "a calculated one from the Alexandria database"}, "ground_state": {"method": "r²SCAN", "program": "our DFT code", "energy_above_hull_meV_per_atom": 25, "magnetic_order": "antiferromagnetic"}, "notes_on_the_results": {"notes": ["The highest energy at which Cs 5p holds most of the states is −8.02 eV, with no empty range between that and the next filled states.", "The remaining notes are on the crystal's structure and ground state.", "Without a U, the gap in r²SCAN of a compound with moments on an open d shell can be several times too narrow.", "The ground state leaves out spin–orbit coupling, which is strong on Ru, and can change or remove the moments, and with them the order and any gap."]}, "run_times": {"this_property": ["Our DFT code, r²SCAN single point with density of states (18 atoms, 5×5×5 k-mesh, 9×9×9 k-mesh for the density of states, spin-polarised): 2.0 min on 16 vCPUs (Intel Xeon)."]}}